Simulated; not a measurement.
{"formula": "Sr6CaZr(BO3)6", "space_group": "R-3", "property": "point defect", "of": {"defect": "N on O's site", "site": ["O", "18f", 0.0449, 0.1601, 0.3819]}, "method": {"name": "HSE06 supercell at one k-point, with the atoms held where r²SCAN left them after a search in PBEsol, and corrected for its size", "program": "VASP 6.6.1, with our DFT code for the band gap and the permittivities, and pydefect 0.10.1 for the correction"}, "notes": ["Only the nearest neighbours are listed, so longer bonds may be left out.", "The remaining notes are on the crystal's structure and ground state.", "The gap in r²SCAN is typically 20 to 30% too narrow, by our tests."], "caution": "Some of these results are doubtful; see the notes after them.", "structure": {"cell": {"a": 12.298, "c": 9.349}, "sites": [["Sr", "18f", 0.0365, 0.4664, 0.3133], ["Ca", "3a", 0, 0, 0], ["Zr", "3b", 0, 0, 0.5], ["B", "18f", 0.0598, 0.1968, 0.2371], ["O", "18f", 0.006, 0.264, 0.1906], ["O", "18f", 0.0353, 0.8673, 0.1531], ["O", "18f", 0.0449, 0.1601, 0.3819]], "relaxed_in": "r²SCAN", "starting_structure": "a calculated one from the Materials Cloud three-dimensional crystals database, as copied in the data set Massive Atomic Diversity"}, "values": {"host_band_gap_eV": 6.08, "stable_charges": [1, 0, -1], "transition_levels": [{"charges": "+1/0", "above_valence_band_eV": 0.82, "below_conduction_band_eV": 5.26}, {"charges": "0/-1", "above_valence_band_eV": 2.2, "below_conduction_band_eV": 3.88}]}, "ground_state": {"method": "r²SCAN", "program": "our DFT code", "energy_above_hull_meV_per_atom": 0, "magnetic_order": "none"}, "notes_on_the_results": {"notes": ["Charges from +3 to −1 were calculated, in a supercell of 128 atoms whose images lie 12.3 Å apart. There, at one mean-value k-point, away from Γ, VASP relaxed 16 defect structures with PBEsol, and then, with r²SCAN, the best at each charge that the defect held. A relaxation stops, often at its first step in the second functional, once it is predicted to gain under 4 meV more in the first or 8 meV in the second, and that gain is counted. One that runs out of steps may have up to 50 meV left. The size correction (after Kumagai and Oba) uses a static permittivity of 11.7 to 12.0 by axis. Of three sites it is on the one that is lowest at a charge of −1, by 0.81 and 0.91 eV in PBEsol. Its other charges were started only there, and on another site its levels may differ.", "VASP then ran HSE06 on three of the defect's structures and on the perfect cell, with the atoms held. Those are the states that were stable in r²SCAN or might become so, and the hybrid hasn't tested any other charge. The valence-band top is the perfect cell's highest level, moved by r²SCAN's step from its k-point to the true top, and the gap of 6.1 eV is HSE06's by our DFT code.", "As the Fermi level rises through the gap, the defect's charge goes from +1 to 0, then −1. (+1/0) lies 0.82 eV above the valence-band top and 5.26 eV below the conduction-band bottom. (0/−1) lies 2.20 eV above the valence-band top and 3.88 eV below the conduction-band bottom.", "Counting from the valence-band top, the study from r²SCAN's energies, in the same gap, has (+1/0) at 0.68 eV; (0/−1) at 2.26 eV.", "At a charge of −1, it has 1 B at 1.43 Å and 1 Zr at 1.98 Å, where O had 1 B at 1.41 Å and 1 Zr at 2.08 Å. At a charge of 0, with one unpaired electron and 73% of the atoms' spin on one N, it has 1 B at 1.44 Å and 1 Zr at 2.17 Å, where O had 1 B at 1.41 Å and 1 Zr at 2.08 Å. At a charge of +1, it has 1 B at 1.40 Å and 1 O at 1.69 Å, where O had 1 B at 1.41 Å and 1 Zr at 2.08 Å (of which 1 Zr is now 2.34 Å away), and lies 0.3 Å off the site.", "In the study in r²SCAN, the last hole at a charge of +1 is bound hardly more deeply, if at all, than one that traps itself in the perfect crystal, which gains 1.06 eV with its self-interaction avoided. So it may belong or pass to the host, and that charge may not be stable. HSE06 often makes so wide a gap too narrow, by a few tenths of an eV or, in the widest, by over 2 eV, so levels may lie further from one edge or both than is given, and one just inside the true gap may be missed."], "on_the_method": {"known_error": "Only two deep acceptors' levels were checked, which were 0.06 and 0.13 eV deeper than measured."}}, "run_times": {"this_property": ["Our DFT code, r²SCAN single point (32 atoms, 3×3×3 k-mesh): 9 s on 4 vCPUs (Intel Xeon 6975P-C).", "Our DFT code, HSE06 single point with band energies (32 atoms, 3×3×3 k-mesh, bands at 1 k-point): 1.8 min on 16 vCPUs (AMD EPYC).", "Our DFT code, r²SCAN single point with band energies (32 atoms, 54 k-points, bands at 4 k-points): 10 s on 16 vCPUs (AMD EPYC).", "Our DFT code, r²SCAN DFPT Γ-point phonons, permittivity and Born charges with their ground state (32 atoms, 3×3×3 k-mesh, further k-points of its own for the field's response): 59 s on 16 vCPUs (AMD EPYC).", "pydefect, finite-size charge corrections, 17 runs: 2 to 4 s each on 4 vCPUs, summing to 50 s.", "Its runs, timed or not, include those on the perfect crystal, and the semilocal search for the defect's structures."]}}